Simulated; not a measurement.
{"material": "amorphous SiO₂/largely crystalline HfO₂ with an oxide layer of 75% Zr and 25% Nb", "family": "dipole layers between amorphous silica and largely crystalline hafnia", "design": {"dopant": "Nb", "codopant": "Zr", "share": 75}, "added_cations_1e14_per_cm2": {"Nb": 1.81, "Zr": 5.44}, "method": "Learned potentials made this structure. NEP89 quenched the two films, and PET-MAD relaxed them, and then, with every mass set to 25 u, melted the middle of the stack at 5000 K, held it at 3200 K for 4.5 ps, cooled it to 1400 K in 9 ps and then to 100 K, and relaxed it. r²SCAN at 500 eV (PAW, Γ point, dipole correction) then relaxed it for up to 12 steps, towards 0.12 eV/Å. Atoms tagged 0 stayed where the potentials put them, and those tagged 2 moved as one body. The undoped stacks' and crystalline oxides' values were calculated beforehand in the DFT code, with the same PAW files. A threshold shift is the vacuum step of a blank, which is the same stack with a layer of HfO₂, less this stack's.", "check_against_measurements": "This method missed its check: for six elements, differences between mean shifts were 0.32 V off, where 0.25 was allowed and predicting no change gives 0.44. That supports a large change's direction, and not its size. The other quantities are unchecked. No measured shift was compared for Nb. No measured shift was compared for Zr.", "limits": "There is no silicon channel, gate metal or fixed charge, and the layer was put at the interface by hand. The potentials have no explicit long-range electrostatics. PET-MAD's energies favour large dipoles more than r²SCAN's do, so it probably exaggerates differences between layers. The slab's free faces can set its gap. The melt's height is fixed by an assumed volume for each oxide, which the added thickness mostly repeats.", "note": "This is one small glass. Its step scatters from glass to glass by 0.6 to 1.2 V, depending on the layer, so only the mean of many is a prediction. A state's shares are as the DFT code divides it among the atoms, and another division would give other shares.", "zero_of_the_shifts": "The blank only adds HfO₂ to HfO₂, which should shift nothing, yet its vacuum step lies 0.26 ± 0.05 V from that of the stack with no layer, for an unknown cause. So the zero of these shifts is unsure by about that much, and those from the blank were mostly more negative than the measured ones. This layer's mean shift is negative from the blank and positive from the stack with no layer, so the calculation doesn't show which way it moves a threshold.", "threshold_shift_of_all_cells_V": {"mean": -0.087, "standard_error": 0.065, "cells": 128, "mean_from_the_stack_with_no_layer": 0.178}, "r2SCAN": {"vacuum_step_hafnia_less_silica_eV": -1.056, "slab_gap_eV": 3.243, "highest_filled_state_shares": {"O": 0.95, "Si": 0.0, "Hf": 0.05, "Zr": 0.0, "Nb": 0.0}, "lowest_empty_state_shares": {"O": 0.31, "Si": 0.0, "Hf": 0.03, "Zr": 0.09, "Nb": 0.57}, "threshold_shift_V": -0.639, "largest_force_left_eV_per_angstrom": 0.534, "dopants": {"Nb": {"effective_coordination_number": 5.63, "oxygen_bond_angstrom": 1.975, "share_of_its_oxygens_on_Si": 0.17, "share_of_its_oxygens_on_Hf": 0.58}, "Zr": {"effective_coordination_number": 4.97, "oxygen_bond_angstrom": 2.053, "share_of_its_oxygens_on_Si": 0.19, "share_of_its_oxygens_on_Hf": 0.63}}, "Si_O_Si_bridges": 44, "oxygens_on_one_Si": 8, "O_O_bonds": 0}, "structure_from_the_learned_potentials": {"cell_angstrom": [10.5, 10.5, 29.0], "elements": "O O O O O Si Si O O O O O O O Si O O Si O O O Si Si Si Si O O Si O O O Si O Si O O O O O O O Si O O O Si O Si O O Si Si O O Si O Si O O Si Si O O O Si O Si O O Si O Si O O O O Hf Hf O Hf Hf O O O O O O O O Hf O O Hf Hf O Hf O Hf Hf O O O Hf O Hf Hf O Hf O Hf O O O O Hf O Hf Hf O Hf O Hf O Hf O O O O O O O O O O O O O O O Hf Hf Hf O O Zr O Nb O O Zr Zr O O O O O Zr O O O O O Zr O O Nb O Zr O", "tags": "0001000011000001111000010111010011111001001001101011111011010011100111102112122122111112222121222111112112221121221212221112111222121122212121121111111111111111111111111", "positions_angstrom": [[8.595, 2.858, 5.027], [7.49, 2.323, 7.337], [4.572, 2.184, 7.622], [5.085, 5.534, 11.577], [8.938, 7.068, 8.278], [7.246, 3.088, 5.928], [4.482, 1.883, 6.032], [7.182, 4.684, 6.211], [4.236, 1.253, 15.198], [4.935, 2.389, 10.254], [0.291, 10.341, 7.692], [3.583, 8.041, 5.575], [9.866, 8.601, 5.985], [5.073, 6.066, 6.139], [10.054, 2.414, 5.629], [10.298, 4.556, 11.543], [1.018, 6.162, 16.406], [4.61, 1.421, 9.018], [5.452, 0.031, 8.701], [5.875, 2.416, 5.348], [7.478, 7.368, 6.177], [3.532, 6.531, 6.179], [8.811, 2.454, 8.259], [5.812, 6.112, 12.906], [6.568, 6.095, 6.714], [9.069, 3.739, 9.22], [3.283, 0.568, 9.52], [4.419, 2.246, 11.804], [2.935, 6.519, 7.7], [3.259, 4.969, 9.866], [10.207, 0.818, 5.291], [3.209, 9.513, 6.163], [2.664, 6.087, 12.276], [0.114, 9.239, 11.366], [1.209, 10.434, 11.49], [3.546, 0.958, 12.2], [8.961, 1.135, 9.181], [2.65, 5.409, 5.365], [6.499, 6.269, 8.335], [7.175, 5.26, 12.94], [4.184, 0.282, 5.787], [2.167, 3.931, 5.906], [0.766, 5.461, 9.233], [8.343, 9.506, 7.804], [10.048, 2.59, 7.239], [7.723, 6.794, 9.333], [2.309, 1.464, 17.964], [9.527, 10.202, 8.701], [8.61, 5.905, 10.378], [0.786, 3.398, 5.203], [3.575, 5.033, 11.444], [2.41, 10.402, 12.593], [9.879, 9.288, 9.955], [4.579, 8.662, 10.242], [2.076, 7.555, 12.559], [2.064, 4.099, 7.541], [4.068, 9.684, 9.069], [10.264, 0.849, 18.251], [1.741, 9.798, 5.567], [9.92, 4.899, 10.01], [8.673, 8.107, 7.009], [3.147, 9.31, 7.765], [0.879, 7.783, 11.483], [5.803, 2.103, 12.619], [5.98, 8.652, 11.169], [3.262, 2.797, 5.502], [2.335, 5.307, 8.612], [7.107, 8.0, 10.203], [6.437, 10.158, 11.626], [6.782, 0.796, 12.761], [9.632, 9.308, 12.614], [0.245, 10.005, 6.101], [3.83, 2.699, 23.906], [7.239, 4.349, 18.947], [9.739, 3.939, 14.41], [1.388, 2.698, 23.967], [9.009, 0.849, 19.863], [2.538, 4.448, 23.541], [9.038, 7.947, 21.952], [3.536, 7.971, 19.767], [10.449, 6.197, 22.442], [9.079, 9.702, 23.903], [4.953, 6.233, 20.262], [1.934, 4.437, 18.487], [10.244, 4.007, 17.557], [2.51, 9.797, 16.764], [1.423, 7.596, 14.075], [9.078, 2.702, 23.905], [6.637, 2.7, 23.96], [2.537, 0.947, 23.54], [6.318, 0.95, 22.142], [7.359, 7.621, 18.817], [7.784, 4.449, 23.534], [3.404, 4.469, 19.894], [1.388, 9.696, 23.965], [10.451, 2.699, 22.436], [9.04, 0.956, 21.949], [0.83, 2.69, 18.716], [3.543, 1.007, 19.701], [7.751, 9.706, 20.093], [4.954, 2.703, 20.184], [2.153, 7.763, 18.128], [2.537, 7.946, 23.542], [6.272, 9.615, 16.63], [0.87, 6.194, 18.584], [5.199, 6.2, 22.432], [6.313, 4.45, 22.143], [7.784, 7.948, 23.534], [3.803, 8.519, 15.077], [4.47, 4.649, 16.054], [3.79, 0.95, 21.955], [9.12, 10.212, 15.149], [6.637, 6.2, 23.958], [3.83, 9.702, 23.912], [9.0, 7.998, 19.901], [3.789, 7.954, 21.956], [6.236, 5.983, 18.679], [7.787, 0.95, 23.532], [1.066, 0.948, 22.151], [10.453, 9.697, 22.436], [10.136, 6.287, 20.212], [6.112, 2.804, 18.502], [2.393, 2.652, 20.173], [5.2, 2.699, 22.433], [10.159, 7.994, 18.309], [0.505, 8.765, 16.171], [10.119, 2.537, 20.28], [1.064, 4.45, 22.155], [1.39, 6.197, 23.973], [3.833, 6.2, 23.909], [10.27, 9.684, 20.258], [6.638, 9.7, 23.96], [8.266, 1.399, 12.939], [4.905, 8.054, 18.184], [9.035, 4.455, 21.95], [3.786, 4.453, 21.952], [9.079, 6.199, 23.914], [4.982, 0.84, 18.188], [1.066, 7.944, 22.154], [6.26, 9.711, 18.758], [5.199, 9.7, 22.437], [9.982, 8.6, 14.428], [5.539, 2.937, 16.542], [6.315, 7.95, 22.143], [2.375, 1.117, 15.826], [3.023, 8.872, 12.489], [5.942, 0.913, 15.848], [1.788, 0.186, 14.062], [7.402, 1.268, 18.718], [9.096, 5.243, 13.032], [9.2, 1.58, 14.738], [4.616, 4.546, 18.228], [9.158, 6.861, 14.131], [2.391, 6.286, 20.075], [3.609, 6.479, 16.45], [7.592, 1.871, 15.81], [5.287, 7.742, 16.086], [0.551, 2.06, 15.687], [2.435, 9.766, 19.677], [3.512, 3.558, 12.123], [5.059, 5.906, 14.341], [6.163, 6.009, 16.661], [0.685, 4.233, 15.85], [5.915, 7.728, 12.536], [6.354, 0.11, 14.195], [2.241, 7.883, 15.992], [2.718, 3.736, 15.686], [0.917, 9.628, 18.199], [4.915, 9.69, 20.272]]}, "structure_after_r2SCAN": {"cell_angstrom": [10.5, 10.5, 29.0], "elements": "O O O O O Si Si O O O O O O O Si O O Si O O O Si Si Si Si O O Si O O O Si O Si O O O O O O O Si O O O Si O Si O O Si Si O O Si O Si O O Si Si O O O Si O Si O O Si O Si O O O O Hf Hf O Hf Hf O O O O O O O O Hf O O Hf Hf O Hf O Hf Hf O O O Hf O Hf Hf O Hf O Hf O O O O Hf O Hf Hf O Hf O Hf O Hf O O O O O O O O O O O O O O O Hf Hf Hf O O Zr O Nb O O Zr Zr O O O O O Zr O O O O O Zr O O Nb O Zr O", "tags": "0001000011000001111000010111010011111001001001101011111011010011100111102112122122111112222121222111112112221121221212221112111222121122212121121111111111111111111111111", "positions_angstrom": [[8.595, 2.858, 5.027], [7.49, 2.323, 7.337], [4.572, 2.184, 7.622], [5.208, 5.635, 11.406], [8.938, 7.068, 8.278], [7.246, 3.088, 5.928], [4.482, 1.883, 6.032], [7.182, 4.684, 6.211], [4.071, 0.476, 15.345], [4.896, 2.361, 10.305], [0.291, 10.341, 7.692], [3.583, 8.041, 5.575], [9.866, 8.601, 5.985], [5.073, 6.066, 6.139], [10.054, 2.414, 5.629], [10.286, 4.439, 11.502], [0.823, 5.594, 16.301], [4.591, 1.425, 9.034], [5.435, 0.042, 8.697], [5.875, 2.416, 5.348], [7.478, 7.368, 6.177], [3.532, 6.531, 6.179], [8.811, 2.454, 8.259], [6.062, 6.153, 12.69], [6.568, 6.095, 6.714], [9.026, 3.757, 9.199], [3.27, 0.559, 9.539], [4.36, 2.262, 11.858], [2.935, 6.519, 7.7], [3.259, 4.991, 9.873], [10.207, 0.818, 5.291], [3.209, 9.513, 6.163], [2.887, 6.213, 12.284], [0.135, 9.123, 11.335], [1.074, 10.421, 11.586], [3.309, 1.129, 12.29], [8.977, 1.14, 9.186], [2.65, 5.409, 5.365], [6.499, 6.269, 8.335], [7.22, 5.028, 12.708], [4.184, 0.282, 5.787], [2.167, 3.931, 5.906], [0.762, 5.452, 9.234], [8.343, 9.506, 7.804], [10.048, 2.59, 7.239], [7.734, 6.79, 9.308], [1.977, 0.818, 18.099], [9.527, 10.202, 8.701], [8.621, 5.923, 10.356], [0.786, 3.398, 5.203], [3.705, 5.127, 11.405], [2.248, 10.488, 12.709], [9.903, 9.271, 9.933], [4.58, 8.645, 10.22], [2.144, 7.602, 12.566], [2.064, 4.099, 7.541], [4.059, 9.687, 9.066], [9.898, 0.111, 18.293], [1.741, 9.798, 5.567], [9.902, 4.902, 9.99], [8.673, 8.107, 7.009], [3.147, 9.31, 7.765], [1.11, 7.812, 11.333], [5.704, 1.978, 12.715], [6.06, 8.693, 11.018], [3.262, 2.797, 5.502], [2.335, 5.307, 8.612], [7.161, 8.118, 9.997], [6.418, 10.214, 11.479], [6.704, 0.682, 12.758], [9.645, 8.894, 12.549], [0.245, 10.005, 6.101], [3.384, 1.988, 23.948], [6.815, 3.644, 19.082], [9.735, 3.35, 14.446], [0.942, 1.988, 24.009], [8.643, 0.126, 19.894], [2.091, 3.737, 23.583], [8.591, 7.237, 21.994], [3.185, 7.249, 19.766], [10.003, 5.486, 22.484], [8.632, 8.992, 23.945], [4.551, 5.53, 20.296], [1.652, 3.718, 18.355], [9.913, 3.709, 17.711], [2.114, 9.238, 16.753], [1.324, 7.414, 13.989], [8.631, 1.991, 23.947], [6.19, 1.989, 24.002], [2.09, 0.237, 23.582], [5.871, 0.239, 22.184], [7.071, 6.855, 18.826], [7.337, 3.738, 23.576], [2.949, 3.747, 19.956], [0.942, 8.985, 24.008], [10.005, 1.989, 22.479], [8.594, 0.245, 21.991], [0.375, 2.047, 18.657], [3.104, 0.319, 19.803], [7.355, 8.986, 20.07], [4.499, 2.019, 20.278], [1.902, 7.051, 18.063], [2.09, 7.236, 23.585], [6.055, 9.001, 16.619], [0.465, 5.488, 18.59], [4.753, 5.489, 22.474], [5.867, 3.739, 22.185], [7.338, 7.238, 23.577], [3.583, 8.018, 15.226], [4.186, 3.877, 16.333], [3.343, 0.239, 21.997], [8.972, 9.724, 15.073], [6.191, 5.49, 24.0], [3.384, 8.991, 23.954], [8.664, 7.299, 19.934], [3.342, 7.243, 21.998], [5.882, 5.304, 18.738], [7.34, 0.239, 23.574], [0.619, 0.238, 22.193], [10.006, 8.986, 22.478], [9.762, 5.589, 20.248], [5.747, 2.059, 18.66], [1.904, 2.002, 20.223], [4.753, 1.989, 22.476], [9.87, 7.294, 18.35], [0.19, 8.079, 16.18], [9.672, 1.851, 20.258], [0.617, 3.74, 22.197], [0.944, 5.486, 24.015], [3.386, 5.489, 23.951], [9.879, 8.985, 20.319], [6.192, 8.99, 24.002], [8.194, 1.233, 13.014], [4.605, 7.324, 18.219], [8.588, 3.745, 21.992], [3.34, 3.743, 21.995], [8.632, 5.488, 23.956], [4.588, 0.137, 18.376], [0.619, 7.233, 22.196], [5.838, 8.999, 18.78], [4.752, 8.99, 22.479], [9.837, 8.108, 14.366], [5.321, 2.175, 16.664], [5.869, 7.24, 22.186], [2.242, 0.663, 16.015], [2.962, 8.999, 12.702], [5.863, 0.286, 15.826], [1.515, 0.251, 14.142], [7.06, 0.579, 18.707], [9.076, 4.689, 13.055], [9.123, 1.119, 14.846], [4.228, 3.81, 18.315], [9.124, 6.312, 14.107], [1.978, 5.563, 20.05], [3.388, 5.757, 16.15], [7.47, 1.352, 15.857], [5.107, 7.035, 15.939], [0.255, 1.599, 16.214], [2.055, 9.043, 19.685], [3.66, 3.689, 12.163], [5.433, 6.171, 14.176], [5.813, 5.206, 16.708], [0.539, 3.67, 15.989], [6.225, 7.743, 12.328], [6.24, -0.198, 14.071], [2.012, 7.308, 16.029], [2.512, 2.945, 15.75], [0.581, 8.945, 18.195], [4.522, 8.924, 20.333]]}, "run_times": ["melt and quench of 2 cells with the learned potential PET-MAD, 64 runs (169 atoms): 2,537 to 5,374 s each on 4 vCPUs (AMD EPYC, Intel Xeon).", "r²SCAN relaxation, 128 runs (169 atoms): 93 to 1,081 s each on 16 vCPUs (AMD EPYC, Intel Xeon).", "HSE06 single point, 4 runs (169 atoms): 486 to 819 s each on 16 vCPUs (AMD EPYC, Intel Xeon)."]}